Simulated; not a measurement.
{"material": "amorphous SiO₂/largely crystalline HfO₂ with an oxide layer of 50% La and 50% Sm", "family": "dipole layers between amorphous silica and largely crystalline hafnia", "design": {"dopant": "La", "codopant": "Sm", "share": 50}, "added_cations_1e14_per_cm2": {"La": 3.63, "Sm": 3.63}, "method": "Learned potentials made this structure. NEP89 quenched the two films, and PET-MAD relaxed them, and then, with every mass set to 25 u, melted the middle of the stack at 5000 K, held it at 3200 K for 4.5 ps, cooled it to 1400 K in 9 ps and then to 100 K, and relaxed it. r²SCAN in our DFT code at 500 eV (PAW, Γ point, dipole correction) then relaxed it for up to 12 steps, towards 0.12 eV/Å. Atoms tagged 0 stayed where the potentials put them, and those tagged 2 moved as one body. The undoped stacks' and crystalline oxides' values were calculated beforehand in our DFT code, with the same PAW files. A threshold shift is the vacuum step of a blank, which is the same stack with a layer of HfO₂, less this stack's. The learned potential is poor for open 4f shells, so it melted Y in place of Sm, and only the DFT relaxation tells the two apart. There Sm is trivalent, with its 4f electrons held in the core, so their levels are left out of the gap.", "check_against_measurements": "This method missed its check: for six elements, differences between mean shifts were 0.32 V off, where 0.25 was allowed and predicting no change gives 0.44. That supports a large change's direction, and not its size. The other quantities are unchecked. No measured shift was compared for Sm.", "limits": "There is no silicon channel, gate metal or fixed charge, and the layer was put at the interface by hand. The potentials have no explicit long-range electrostatics. PET-MAD's energies favour large dipoles more than r²SCAN's do, so it probably exaggerates differences between layers. The slab's free faces can set its gap. The melt's height is fixed by an assumed volume for each oxide, which the added thickness mostly repeats.", "note": "This is one small glass. Its step scatters from glass to glass by 0.6 to 1.2 V, depending on the layer, so only the mean of many is a prediction. A state's shares are as our DFT code divides it among the atoms, and another division would give other shares.", "caution": "Some of these results are doubtful; see the notes after them.", "zero_of_the_shifts": "The blank only adds HfO₂ to HfO₂, which should shift nothing, yet its vacuum step lies 0.26 ± 0.05 V from that of the stack with no layer, for an unknown cause. So the zero of these shifts is unsure by about that much, and those from the blank were mostly more negative than the measured ones.", "threshold_shift_of_all_cells_V": {"mean": -0.546, "standard_error": 0.072, "cells": 128, "mean_from_the_stack_with_no_layer": -0.282}, "r2SCAN": {"vacuum_step_hafnia_less_silica_eV": -1.376, "slab_gap_eV": 4.244, "highest_filled_state_shares": {"O": 0.95, "Si": 0.03, "Hf": 0.0, "La": 0.0, "Sm": 0.01}, "lowest_empty_state_shares": {"O": 0.47, "Si": 0.01, "Hf": 0.24, "La": 0.13, "Sm": 0.15}, "threshold_shift_V": 0.408, "largest_force_left_eV_per_angstrom": 0.113, "dopants": {"La": {"effective_coordination_number": 5.16, "oxygen_bond_angstrom": 2.387, "share_of_its_oxygens_on_Si": 0.12, "share_of_its_oxygens_on_Hf": 0.75}, "Sm": {"effective_coordination_number": 5.22, "oxygen_bond_angstrom": 2.316, "share_of_its_oxygens_on_Si": 0.35, "share_of_its_oxygens_on_Hf": 0.75}}, "Si_O_Si_bridges": 43, "oxygens_on_one_Si": 10, "O_O_bonds": 0}, "structure_from_the_learned_potentials": {"cell_angstrom": [10.5, 10.5, 30.0], "elements": "O O O Si O O Si O O Si Si Si O O Si Si O Si O Si O Si Si Si O O Si O Si O O O Si Si O O Si O O Si O O Si O O O O O O O O O O Si O Si Si O O Si O O O O O O O O Si O O O O Hf Hf O O O O O O O O Hf Hf O O Hf O O O Hf O O O O Hf Hf O O O O Hf O Hf O O O Hf O Hf Hf O O O O O Hf Hf Hf O O O Hf Hf O O Hf O Hf O O O Hf O Hf O O O O Hf O Hf O O La La O Sm O O Sm La O O O O O La Sm O O Sm O", "tags": "01101111001111000100001000001101110101111011110100001100111001111000101021211221222121121211111111222211122221221211122112212211122222112112221111111111111111111111", "positions_angstrom": [[9.99, 1.163, 5.612], [8.474, 3.633, 14.579], [6.721, 3.152, 12.683], [6.334, 0.602, 7.401], [10.332, 8.256, 9.569], [5.546, 6.68, 11.956], [8.047, 4.091, 13.128], [0.314, 9.445, 12.001], [8.33, 4.993, 8.104], [7.31, 4.896, 9.368], [0.759, 1.792, 9.379], [4.665, 8.984, 10.065], [8.679, 9.864, 10.644], [10.409, 2.561, 10.511], [10.016, 8.405, 7.992], [2.273, 7.023, 7.222], [2.165, 5.665, 6.323], [7.149, 6.634, 11.972], [5.89, 4.426, 8.688], [10.462, 2.546, 6.401], [2.137, 4.033, 8.393], [7.879, 7.685, 6.178], [3.522, 7.082, 14.588], [8.198, 4.75, 6.487], [9.816, 9.944, 7.491], [5.176, 10.099, 6.849], [4.969, 8.501, 7.071], [7.59, 0.715, 6.383], [6.405, 2.588, 11.16], [7.502, 6.115, 10.433], [8.616, 7.689, 7.616], [7.26, 1.662, 16.457], [0.246, 3.776, 11.556], [10.249, 9.578, 10.498], [2.608, 6.528, 8.746], [7.398, 3.503, 10.258], [9.007, 10.452, 6.166], [1.026, 3.119, 12.777], [3.529, 5.354, 10.716], [7.178, 10.271, 10.349], [3.038, 0.972, 12.092], [3.49, 7.952, 6.627], [3.968, 6.62, 11.65], [7.98, 7.902, 12.567], [0.543, 0.224, 9.716], [6.951, 1.079, 11.238], [8.546, 9.016, 5.414], [9.282, 4.276, 12.083], [6.987, 0.029, 8.766], [0.841, 7.789, 7.271], [8.214, 6.169, 5.644], [1.482, 3.083, 6.04], [3.666, 8.057, 10.935], [2.85, 9.888, 15.662], [6.249, 7.796, 6.333], [5.566, 3.624, 7.289], [2.3, 5.171, 9.626], [6.12, 9.132, 10.8], [2.374, 1.932, 9.668], [2.477, 4.132, 6.808], [10.492, 2.224, 7.983], [7.437, 5.6, 13.218], [4.829, 2.436, 10.749], [4.1, 10.484, 9.85], [2.557, 6.346, 15.697], [5.664, 2.043, 7.601], [4.088, 3.887, 6.66], [4.992, 8.235, 8.66], [3.568, 1.336, 10.638], [6.736, 4.058, 6.24], [1.004, 4.92, 10.606], [9.41, 3.754, 6.057], [3.606, 0.351, 22.572], [9.138, 0.324, 20.447], [2.194, 5.608, 23.057], [2.684, 6.918, 18.652], [9.648, 10.404, 14.256], [8.814, 2.109, 24.536], [8.816, 9.105, 24.537], [0.084, 7.44, 18.736], [1.079, 0.358, 22.771], [6.33, 3.859, 22.772], [0.757, 9.109, 24.583], [6.7, 9.078, 18.999], [10.11, 0.357, 24.164], [10.374, 0.21, 18.665], [3.347, 8.692, 14.637], [2.195, 9.108, 23.057], [4.743, 5.066, 19.445], [8.815, 5.609, 24.539], [6.401, 5.805, 17.226], [8.988, 3.789, 20.474], [7.732, 2.112, 20.903], [9.166, 7.971, 15.6], [7.661, 3.997, 18.874], [7.874, 0.256, 18.848], [0.942, 5.582, 18.93], [6.649, 5.796, 19.24], [8.858, 7.352, 22.579], [3.565, 9.105, 24.53], [8.858, 0.353, 22.58], [0.756, 2.109, 24.584], [9.288, 7.477, 20.475], [2.83, 9.036, 20.709], [9.64, 8.601, 13.52], [6.331, 0.36, 22.771], [3.605, 3.855, 22.573], [1.077, 3.858, 22.769], [4.858, 7.358, 24.158], [10.257, 3.891, 18.833], [7.446, 9.109, 23.064], [2.193, 2.109, 23.056], [7.744, 9.106, 20.891], [6.004, 2.108, 24.585], [7.656, 5.55, 20.977], [4.808, 3.244, 16.672], [10.222, 2.06, 20.44], [4.858, 0.357, 24.157], [10.11, 3.857, 24.163], [0.869, 2.063, 18.717], [2.318, 2.143, 20.972], [1.08, 7.357, 22.77], [6.331, 7.359, 22.773], [3.428, 3.78, 20.421], [4.858, 3.857, 24.158], [6.005, 5.607, 24.586], [4.763, 2.301, 20.315], [3.655, 7.183, 20.364], [5.476, 7.532, 19.718], [7.445, 2.109, 23.063], [3.563, 2.106, 24.527], [3.565, 5.609, 24.528], [0.758, 5.607, 24.583], [10.11, 7.357, 24.162], [2.453, 0.695, 18.854], [0.686, 7.296, 16.004], [3.607, 7.353, 22.572], [10.359, 9.16, 20.726], [10.209, 5.639, 20.581], [8.855, 3.856, 22.58], [7.445, 5.608, 23.065], [6.004, 9.11, 24.584], [3.663, 0.566, 20.428], [0.282, 5.569, 16.924], [7.956, 7.346, 18.941], [5.336, 1.732, 15.206], [6.31, 2.024, 18.659], [0.645, 7.469, 14.074], [1.384, 9.17, 18.928], [3.251, 6.528, 13.091], [2.026, 0.534, 14.918], [6.973, 7.316, 15.798], [9.048, 3.877, 16.703], [4.192, 0.083, 16.246], [4.968, 6.645, 15.188], [2.45, 5.59, 20.919], [6.837, 9.031, 17.0], [10.415, 2.098, 16.941], [9.028, 0.122, 16.542], [4.195, 5.261, 17.028], [1.712, 9.038, 16.642], [2.313, 3.864, 18.716], [1.124, 0.985, 13.097], [5.213, 10.353, 19.413]]}, "structure_after_r2SCAN": {"cell_angstrom": [10.5, 10.5, 30.0], "elements": "O O O Si O O Si O O Si Si Si O O Si Si O Si O Si O Si Si Si O O Si O Si O O O Si Si O O Si O O Si O O Si O O O O O O O O O O Si O Si Si O O Si O O O O O O O O Si O O O O Hf Hf O O O O O O O O Hf Hf O O Hf O O O Hf O O O O Hf Hf O O O O Hf O Hf O O O Hf O Hf Hf O O O O O Hf Hf Hf O O O Hf Hf O O Hf O Hf O O O Hf O Hf O O O O Hf O Hf O O La La O Sm O O Sm La O O O O O La Sm O O Sm O", "tags": "01101111001111000100001000001101110101111011110100001100111001111000101021211221222121121211111111222211122221221211122112212211122222112112221111111111111111111111", "positions_angstrom": [[9.99, 1.163, 5.612], [8.559, 3.556, 14.393], [6.718, 3.268, 12.534], [6.334, 0.602, 7.401], [10.306, 8.248, 9.568], [5.558, 6.622, 12.0], [8.079, 4.099, 12.999], [0.381, 9.405, 11.946], [8.33, 4.993, 8.104], [7.31, 4.896, 9.368], [0.819, 1.772, 9.345], [4.701, 8.956, 10.078], [8.728, 9.945, 10.639], [10.581, 2.517, 10.569], [10.016, 8.405, 7.992], [2.273, 7.023, 7.222], [2.165, 5.665, 6.323], [7.156, 6.64, 11.953], [5.89, 4.426, 8.688], [10.462, 2.546, 6.401], [2.137, 4.033, 8.393], [7.879, 7.685, 6.178], [3.444, 6.799, 14.457], [8.198, 4.75, 6.487], [9.816, 9.944, 7.491], [5.176, 10.099, 6.849], [4.969, 8.501, 7.071], [7.59, 0.715, 6.383], [6.422, 2.592, 11.071], [7.487, 6.099, 10.432], [8.616, 7.689, 7.616], [7.167, 1.345, 16.26], [0.303, 3.81, 11.559], [10.285, 9.587, 10.469], [2.608, 6.528, 8.746], [7.454, 3.44, 10.142], [9.007, 10.452, 6.166], [1.016, 3.232, 12.855], [3.638, 5.285, 10.599], [7.203, 10.276, 10.346], [3.041, 1.06, 12.026], [3.49, 7.952, 6.627], [4.002, 6.529, 11.586], [7.982, 7.923, 12.479], [0.594, 0.203, 9.664], [6.929, 1.073, 11.248], [8.546, 9.016, 5.414], [9.29, 4.308, 11.931], [6.987, 0.029, 8.766], [0.841, 7.789, 7.271], [8.214, 6.169, 5.644], [1.482, 3.083, 6.04], [3.721, 8.002, 10.942], [2.83, 9.539, 15.565], [6.249, 7.796, 6.333], [5.566, 3.624, 7.289], [2.338, 5.161, 9.602], [6.169, 9.107, 10.793], [2.446, 1.878, 9.528], [2.477, 4.132, 6.808], [10.492, 2.224, 7.983], [7.522, 5.63, 13.215], [4.858, 2.436, 10.638], [4.134, 10.45, 9.873], [2.445, 6.082, 15.536], [5.664, 2.043, 7.601], [4.088, 3.887, 6.66], [4.992, 8.235, 8.66], [3.602, 1.342, 10.568], [6.736, 4.058, 6.24], [1.071, 4.936, 10.612], [9.41, 3.754, 6.057], [3.57, -0.004, 22.403], [9.074, -0.012, 20.281], [2.157, 5.253, 22.888], [2.6, 6.581, 18.505], [9.782, 10.256, 14.216], [8.778, 1.754, 24.367], [8.78, 8.75, 24.368], [-0.034, 7.076, 18.549], [1.042, 0.003, 22.602], [6.293, 3.504, 22.603], [0.72, 8.754, 24.414], [6.621, 8.735, 18.82], [10.074, 0.002, 23.994], [10.298, -0.097, 18.506], [3.28, 8.41, 14.459], [2.158, 8.753, 22.888], [4.674, 4.769, 19.363], [8.779, 5.254, 24.37], [6.333, 5.356, 17.064], [8.935, 3.43, 20.31], [7.686, 1.754, 20.745], [9.167, 7.837, 15.421], [7.612, 3.641, 18.725], [7.801, -0.092, 18.687], [0.846, 5.243, 18.75], [6.59, 5.444, 19.072], [8.821, 6.997, 22.41], [3.528, 8.751, 24.361], [8.822, -0.002, 22.411], [0.719, 1.754, 24.415], [9.204, 7.126, 20.296], [2.814, 8.686, 20.56], [9.701, 8.48, 13.404], [6.294, 0.005, 22.602], [3.568, 3.5, 22.404], [1.04, 3.503, 22.6], [4.821, 7.003, 23.989], [10.211, 3.532, 18.669], [7.41, 8.754, 22.895], [2.156, 1.754, 22.887], [7.676, 8.745, 20.713], [5.967, 1.753, 24.416], [7.602, 5.21, 20.807], [4.634, 2.801, 16.636], [10.171, 1.715, 20.286], [4.821, 0.002, 23.988], [10.074, 3.502, 23.994], [0.815, 1.719, 18.542], [2.252, 1.809, 20.802], [1.043, 7.002, 22.601], [6.294, 7.004, 22.604], [3.35, 3.439, 20.261], [4.821, 3.503, 23.988], [5.968, 5.252, 24.416], [4.692, 1.972, 20.138], [3.61, 6.812, 20.21], [5.406, 7.194, 19.518], [7.408, 1.754, 22.894], [3.526, 1.751, 24.358], [3.528, 5.254, 24.359], [0.721, 5.252, 24.414], [10.073, 7.002, 23.993], [2.417, 0.396, 18.682], [0.57, 6.968, 15.802], [3.57, 6.999, 22.403], [10.286, 8.805, 20.557], [10.146, 5.293, 20.408], [8.818, 3.501, 22.411], [7.409, 5.254, 22.896], [5.968, 8.755, 24.415], [3.619, 0.233, 20.259], [0.147, 5.248, 16.738], [7.876, 6.986, 18.752], [4.992, 1.253, 15.164], [6.238, 1.683, 18.472], [0.572, 7.163, 13.87], [1.348, 8.813, 18.752], [3.194, 6.284, 12.95], [2.391, 0.397, 14.808], [6.972, 6.895, 15.604], [8.976, 3.485, 16.556], [4.161, -0.501, 16.349], [4.871, 6.334, 15.058], [2.375, 5.241, 20.764], [6.808, 8.675, 16.834], [10.423, 1.758, 16.745], [8.913, -0.239, 16.424], [4.029, 4.896, 16.932], [1.566, 8.767, 16.379], [2.274, 3.577, 18.522], [1.107, 1.019, 13.134], [5.157, 10.019, 19.254]]}, "notes_on_the_results": {"known_limit": "Where our DFT code holds a lanthanide's 4f shell in the core, it uses pslibrary's PAW files with an added f projector. That projector was set by agreement with VASP, so a repeat in VASP isn't wholly independent. "}, "run_times": ["melt and quench of 2 cells with the learned potential PET-MAD, 64 runs (164 atoms): 2,513 to 6,662 s each on 4 vCPUs (AMD EPYC, Intel Xeon).", "r²SCAN relaxation in our DFT code, 128 runs (164 atoms): 166 to 1,082 s each on 16 vCPUs (AMD EPYC, Intel Xeon).", "HSE06 single point in our DFT code, 4 runs (164 atoms): 564 to 1,004 s each on 16 vCPUs (AMD EPYC, Intel Xeon)."]}